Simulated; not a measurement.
{"formula": "HfCoPt2", "space_group": "I4/mmm", "property": "optical response and colour of a metal", "method": {"name": "r²SCAN", "program": "dft", "known_error": "In our tests on 21 metals, its reflectance near 633 nm missed the measured one by 4 percentage points in the median, but by 19 to 28 in copper, TiN and AuAl₂, and in an earlier test by 38 in VN."}, "notes": ["The spectrum is that of independent particles, without local fields or spin–orbit coupling. The free electrons' damping isn't calculated, but taken as 0.1 eV. The transitions between bands are smeared by 0.1 eV, and their lifetimes, which would smooth peaks and dips, are left out.", "A reflectance is a flat surface's at normal incidence, and the colour is that of its mirror reflection in daylight. They and ε are means over polarisations. The film is free-standing and has that mean ε, and the sunlight is AM1.5G. The sphere is far smaller than the wavelength, and a value for a range is a mean over photon energy.", "These are the figures of the magnetic order that is given, and can change much with that order. The plasma energy and colour can be far off if the moments are false.", "The lowest plasmon is taken as the first energy at which ε₁ rises through zero with an ε₂ under 2, or under 5 if that zero is sharp. The strongest peak of energy loss can lie far higher. Over 8 eV ε₁ often grazes zero, so the plasmon can be many eV wide, and another zero could have counted. Its energy hasn't been tested against measurement.", "The remaining notes are on the crystal's structure and ground state.", "r²SCAN puts the magnetic metals Cr, Fe and Co too low in energy beside many of their compounds, so one that has been made can seem unstable, most of all where that element is among its competing phases.", "r²SCAN can give a metal moments that are too large, or that the real one lacks, and can choose the wrong order."], "caution": "The crystal's structure or ground state is in some doubt; see the notes after the results.", "values": {"unscreened_plasma_energy_of_free_electrons_eV": 4.62, "least_unscreened_plasma_energy_over_polarisations_eV": 4.13, "polarisation_of_plasmon_and_onset": "along c", "lowest_plasmon_eV": 14.43, "interband_onset_eV": null, "reflectance_percent": {"450 nm": 51, "550 nm": 50, "633 nm": 51, "650 nm": 51}, "permittivity_at_633_nm": {"ε1": 9.1, "ε2": 21}, "interband_ε2": {"0.5 eV": 5.9, "0.75 eV": 12, "1 eV": 16, "1.25 eV": 19, "1.5 eV": 26, "2 eV": 21, "3 eV": 23, "5 eV": 12}, "colour_CIELAB": {"L*": 76, "a*": 0, "b*": -1, "C*": 1}, "sunlight_absorbed_by_an_opaque_piece_percent": 47, "daylight_through_a_10_nm_film_percent": 20, "width_of_hyperbolic_range_eV": 0.0, "absorption_of_a_small_sphere_in_water_um2_per_um3": {"400 to 700 nm": 9.4, "700 to 1350 nm": 4.4}, "mean_interband_ε2_from_800_to_2500_nm": 16}, "structure": {"cell": {"a": 3.939, "c": 7.909}, "sites": [["Hf", "2a", 0, 0, 0], ["Co", "2b", 0, 0, 0.5], ["Pt", "4d", 0, 0.5, 0.25]], "relaxed_in": "r²SCAN", "starting_structure": "a calculated one from the Alexandria database"}, "ground_state": {"method": "r²SCAN", "program": "dft", "energy_above_hull_meV_per_atom": 43, "magnetic_order": "ferromagnetic"}, "notes_on_the_results": {"notes": ["The free electrons' plasma energy is 4.62 eV (4.1 across c and 5.5 along c). The plasmon is given for light polarised along c, where the crystal conducts best. That polarisation's ε₁ first rises through zero at 1.05 eV, but with an ε₂ of 13 that is too damped to count as a plasmon. The lowest zero that is sharp, or has little loss, is the plasmon at 14.43 eV.", "Up to 8 eV, the mean ε₂ of the transitions between bands has local peaks of 26 at 1.6 eV and 24 at 2.9 eV. For light polarised along c, the ε₂ of the transitions between bands is already over 1 at 0.3 eV, the lowest energy that is looked at, so no onset is given. A clear window, in which it stays under 1 just above the plasmon, is looked for only where the plasmon lies under 5 eV.", "The absorption of a small sphere of it in water has no strong, clear peak between 0.5 and 5 eV, but rises to 46 μm² per μm³ by 5 eV. The sphere's plasmon needs ε₁ near −3.5 and a small ε₂.", "From 2.97 eV to 4.55 eV, ε₁ is negative for one polarisation and positive for another, and that is the widest of several such stretches. But to count as hyperbolic it has to be larger in size than ε₂ in both, and no such range is 0.05 eV wide. Within that stretch it comes nearest at 3.16 eV, where ε is −3.3 + 21i across c and 8.3 + 17i along c.", "The remaining notes are on the crystal's structure and ground state.", "Another structure of this formula, one from Alexandria in space group P4/mmm, lies 21 meV per atom below the crystal."]}, "run_times": {"this_property": ["r²SCAN single point with independent-particle optics (4 atoms, 3,456 k-points, 81 bands, k·p interpolation between the k-points, spin-polarised): 3.3 min on 4 vCPUs (Intel Xeon)."]}}